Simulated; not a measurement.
{"formula": "SrCaBi4", "space_group": "Pm", "property": "optical response and colour of a metal", "method": {"name": "r²SCAN+rVV10", "program": "dft", "known_error": "In our tests on 21 metals, its reflectance near 633 nm missed the measured one by 4 percentage points in the median, but by 19 to 28 in copper, TiN and AuAl₂, and in an earlier test by 38 in VN."}, "notes": ["The spectrum is that of independent particles, without local fields or spin–orbit coupling. The free electrons' damping isn't calculated, but taken as 0.1 eV. The transitions between bands are smeared by 0.1 eV, and their lifetimes, which would smooth peaks and dips, are left out.", "A reflectance is a flat surface's at normal incidence, and the colour is that of its mirror reflection in daylight. They and ε are means over polarisations. The film is free-standing and has that mean ε, and the sunlight is AM1.5G. The sphere is far smaller than the wavelength, and a value for a range is a mean over photon energy. The dip is the lowest clear local minimum from 390 to 750 nm, and its place is only rough.", "The lowest plasmon is taken as the first energy at which ε₁ rises through zero with an ε₂ under 2, or under 5 if that zero is sharp. The strongest peak of energy loss can lie far higher. Over 8 eV ε₁ often grazes zero, so the plasmon can be many eV wide, and another zero could have counted. Its energy hasn't been tested against measurement.", "The remaining notes are on the crystal's structure and ground state.", "The crystal's structure is within 0.1 Å of space group Amm2."], "values": {"unscreened_plasma_energy_of_free_electrons_eV": 4.63, "least_unscreened_plasma_energy_over_polarisations_eV": 1.61, "polarisation_of_plasmon_and_onset": "in the direction in which the crystal conducts best", "lowest_plasmon_eV": 13.04, "interband_onset_eV": null, "reflectance_percent": {"450 nm": 54, "550 nm": 52, "633 nm": 60, "650 nm": 61}, "permittivity_at_633_nm": {"ε1": -3.9, "ε2": 16}, "dip_in_reflectance": {"wavelength_nm": 490, "reflectance_percent": 49}, "interband_ε2": {"0.5 eV": 41, "0.75 eV": 32, "1 eV": 30, "1.25 eV": 23, "1.5 eV": 20, "2 eV": 15, "3 eV": 10, "5 eV": 5.3}, "plasmonic_quality_−ε1/ε2_at_633_nm": 0.25, "colour_CIELAB": {"L*": 78, "a*": 6, "b*": 0, "C*": 6}, "sunlight_absorbed_by_an_opaque_piece_percent": 37, "daylight_through_a_10_nm_film_percent": 29, "width_of_hyperbolic_range_eV": 0.63, "absorption_of_a_small_sphere_in_water_um2_per_um3": {"400 to 700 nm": 20, "700 to 1350 nm": 4.7}, "mean_interband_ε2_from_800_to_2500_nm": 28}, "structure": {"cell": {"a": 4.824, "b": 4.535, "c": 9.086, "beta": 105.2}, "sites": [["Sr", "1a", 0, 0, 0], ["Ca", "1b", 0.2003, 0.5, 0.4083], ["Bi", "1a", 0.3582, 0, 0.7098], ["Bi", "1a", 0.6661, 0, 0.3396], ["Bi", "1b", 0.546, 0.5, 0.0925], ["Bi", "1b", 0.8332, 0.5, 0.6808]], "relaxed_in": "r²SCAN+rVV10", "starting_structure": "a guess, made by putting other elements into another crystal's structure, and relaxing or resizing it with learned potentials"}, "ground_state": {"method": "r²SCAN+rVV10", "program": "dft", "energy_above_hull_meV_per_atom": 4, "magnetic_order": "none"}, "notes_on_the_results": {"notes": ["The free electrons' plasma energy is 4.63 eV (5.6 along a, 5.5 along b and 1.6 perpendicular to the ab plane). The plasmon is given for light polarised in the direction in which the crystal conducts best. That polarisation's ε₁ first rises through zero at 2.40 eV, but with an ε₂ of 6.5 that is too damped to count as a plasmon. The lowest zero that is sharp, or has little loss, is the plasmon at 13.04 eV.", "For light polarised in the direction in which the crystal conducts best, the ε₂ of the transitions between bands is already over 1 at 0.3 eV, the lowest energy that is looked at, so no onset is given. A clear window, in which it stays under 1 just above the plasmon, is looked for only where the plasmon lies under 5 eV.", "At 633 nm, by axis, ε is −11 + 15i along b, −5.3 + 6.7i along a and 4.1 + 25i perpendicular to the ab plane. Depending on the polarisation, the reflectance runs from 55 to 66%, a contrast of 11 points.", "The absorption of a small sphere of it in water has no strong, clear peak between 0.5 and 5 eV, but rises to 96 μm² per μm³ by 5 eV. The sphere's plasmon needs ε₁ near −3.5 and a small ε₂.", "From 0.34 eV to 0.97 eV the crystal is hyperbolic: ε₁ is negative for one polarisation and positive for another, and in both larger in size than ε₂. The loss matters least at 0.47 eV, where ε is −128 + 64i along a and 30 + 21i perpendicular to the ab plane. Its lower end is set by the positive ε₁, and just beyond it ε is 21 + 21i perpendicular to the ab plane. Its upper end is set by the positive ε₁, and just beyond it ε is 32 + 33i perpendicular to the ab plane."]}, "run_times": {"this_property": ["r²SCAN+rVV10 single point with independent-particle optics (6 atoms, 324 k-points, 104 bands, k·p interpolation between the k-points): 2.4 min on 4 vCPUs (AMD EPYC)."]}}